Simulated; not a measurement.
{"formula": "AcMg2NbN4", "space_group": "Pmn2_1", "property": "band gap", "method": {"name": "HSE06, without phonons or spin–orbit coupling, but for the values that name the coupling", "program": "dft", "known_error": "In our tests on 150 semiconductors to which it gave 1 to 4 eV, HSE06 missed the measured gap by 0.3 eV on average, and was up to about 1 eV too narrow in ionic ones."}, "notes": ["The change that spin–orbit coupling makes to the gap is from HSE06 made self-consistent with it.", "In our tests on 16 gaps under 4 eV, HSE06 with the coupling was 0.2 eV narrower than measured on average, and it can be 1 eV narrower in an ionic crystal.", "Coordinates of k are in the reciprocal axes of the conventional cell."], "structure": {"cell": {"a": 7.59, "b": 5.842, "c": 5.569}, "sites": [["Mg", "4b", 0.2491, 0.1707, 0], ["Ac", "2a", 0, 0.3106, 0.4873], ["Nb", "2a", 0, 0.7007, 0.0045], ["N", "2a", 0, 0.3643, 0.9628], ["N", "2a", 0, 0.7305, 0.3538], ["N", "4b", 0.2086, 0.8423, 0.8687]], "relaxed_in": "r²SCAN", "starting_structure": "a calculated one from the Alexandria database"}, "values": {"band_gap_eV": 3.04, "gap_type": "indirect", "valence_top_at": "zone-boundary point k = (0, 0.5, 0)", "conduction_bottom_at": "Γ", "least_direct_gap_eV": 3.28, "least_direct_gap_at": "Γ", "band_gap_with_spin_orbit_eV": 2.98, "least_direct_gap_with_spin_orbit_eV": 3.16}, "ground_state": {"method": "r²SCAN", "program": "dft", "energy_above_hull_meV_per_atom": 2, "band_gap_eV": 2.48, "band_gap_with_spin_orbit_eV": 2.43, "magnetic_order": "none"}, "run_times": {"this_property": ["HSE06 single point (16 atoms, 32 k-points): 16 s on 16 vCPUs (Intel Xeon).", "HSE06 single point with band energies (16 atoms, 3×3×3 k-mesh, bands at 1 k-point): 11 s on 16 vCPUs (Intel Xeon).", "HSE06+SOC single point with band energies (16 atoms, 3×3×3 k-mesh, bands at 1 k-point): 7.0 min on 32 vCPUs (Intel Xeon).", "Together these used 3.8 vCPU-hours."]}}